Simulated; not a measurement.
{"formula": "CsTi3Bi5", "space_group": "P6/mmm", "property": "the elastic constants, and the bulk, shear and Young's moduli", "method": {"name": "small strains, starting from the crystal as relaxed in RPBE", "program": "our DFT code", "run_in": "RPBE", "as_run": ["Our DFT code strained the relaxed crystal, in RPBE."], "by_quantity": ["bulk modulus: RPBE, Hill's mean"], "in_general": "The cell is strained slightly along each independent direction, its atoms are relaxed, and the elastic constants are read from the stresses, in the ground state's own method and magnetic order. The moduli are Hill's means for a dense polycrystal at 0 K. They say how a perfect crystal gives at first, and nothing of when it yields or breaks. Our DFT code, VASP or ABINIT gives the forces and stresses, and our own scripts fit the constants to them. Outside our DFT code they also relax the atoms, and they correct VASP's stress for its cutoff."}, "notes": ["Our DFT code strained the relaxed crystal, in RPBE."], "caution": "Some of these results are doubtful; see the notes after them.", "values": {"bulk_modulus_in_GPa": 19, "shear_modulus_in_GPa": 10, "Young's_modulus_in_GPa": 25}, "structure": {"cell": {"a": 5.879, "c": 10.5}, "sites": [["Cs", "1a", 0, 0, 0], ["Ti", "3g", 0.5, 0, 0.5], ["Bi", "1b", 0, 0, 0.5], ["Bi", "4h", "1/3", "2/3", 0.2646]], "relaxed_in": "RPBE", "starting_structure": "a calculated one from the Open Quantum Materials Database"}, "notes_on_the_results": {"notes": ["Elastic constants in GPa (atoms relaxed under strains of about 2%, x along a and y in the plane of a and b): C₁₁ = 64.1, C₁₂ = 26.2, C₁₃ = 7.0, C₃₃ = 14.7, C₄₄ = 4.3.", "A polycrystal, by Hill's mean: bulk modulus 19.1 GPa, shear modulus 9.8 GPa, Young's modulus 25.0 GPa, Poisson's ratio 0.28. The crystal is so anisotropic that the mean is only a rough guide, since Reuss's and Voigt's bounds put the bulk modulus between 13.4 and 24.8 GPa and the shear modulus between 7.2 and 12.3 GPa.", "A strain moves atoms by up to 0.07 Å, so a constant may depend on the strain's size."]}, "run_times": {"this_calculation": ["Our DFT code, RPBE relaxation in a fixed cell for the elastic constants, 5 runs (9 atoms, 1,008 k-points): from 19 s (2 steps) to 2.7 min (5 steps) on 16 vCPUs (Intel Xeon), summing to 6.7 min.", "Our DFT code, RPBE single point for the elastic constants (9 atoms, 1,008 k-points): 48 s on 4 vCPUs (Intel Xeon).", "Together these used 1.8 vCPU-hours."]}}